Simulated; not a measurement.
{"formula": "Ga2GeS", "space_group": "I-42d", "property": "band gap under pressure", "method": {"name": "r²SCAN, from cells of slightly less and more volume with the shape and atoms relaxed, at 0 K", "program": "dft", "known_error": "In our tests of r²SCAN on nine mostly stiff crystals without moments, the gap's dE/d ln V was on average 1.0 eV from the measured one and its dE/dP 7 meV per GPa, though a soft crystal's error per GPa can be many times that."}, "notes": ["The remaining notes are on the crystal's structure and ground state.", "The gap in r²SCAN is typically 20 to 30% too narrow, by our tests."], "values": {"gap_slope_with_pressure_meV_per_GPa": 105, "gap_slope_with_log_volume_eV": -6.76, "least_direct_gap_slope_with_log_volume_eV": -6.76, "hydrostatic_bulk_modulus_GPa": 64.6}, "structure": {"cell": {"a": 5.582, "c": 11.331}, "sites": [["Ga", "8d", 0.2438, 0.25, 0.125], ["Ge", "4a", 0, 0, 0], ["S", "4b", 0, 0, 0.5]], "relaxed_in": "r²SCAN", "starting_structure": "a calculated one from the Alexandria database"}, "ground_state": {"method": "r²SCAN", "program": "dft", "energy_above_hull_meV_per_atom": 11, "band_gap_eV": 1.18, "magnetic_order": "none"}, "notes_on_the_results": {"notes": ["With 2% less and more volume (steps of 0.02 in ln V), and the shape and atoms relaxed, the pressure changes by +1.35 and −1.23 GPa, which is a bulk modulus of 64.6 GPa. Each 1% of volume changes a by 0.34% and c by 0.33%.", "The r²SCAN gap changes by +136 meV when squeezed and by −135 meV when stretched, so dE/d ln V is −6.76 eV and dE/dP is 104.5 meV per GPa.", "The gap stays direct, so the least direct gap has nearly the same slope."]}, "run_times": {"this_property": ["r²SCAN relaxation in a fixed cell, 5 runs (8 atoms, 245 k-points): from 12 s (1 step) to 20 s (2 steps) on 4 vCPUs (AMD EPYC), summing to 80 s.", "r²SCAN single point with band energies, 3 runs (8 atoms, 75 k-points): from 10 s (bands at 37 k-points) to 11 s (bands at 40 k-points) on 4 vCPUs (AMD EPYC), summing to 32 s.", "Together these used 7.5 vCPU-minutes."]}}